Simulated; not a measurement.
{"formula": "Li2In(HPO4)(PO4)", "space_group": "P2_1", "property": "electric field gradients and quadrupole couplings", "method": {"name": "r²SCAN", "program": "dft", "known_error": "In our tests on 74 crystals, 83 quadrupole couplings of various elements lay typically 10% from the measured ones, and within 25% four times in five, though small ones can be far off."}, "notes": ["The gradients are for atoms at rest. Vzz is the tensor's principal value of largest size. A coupling is the size of eQVzz/h, for the isotope's tabulated quadrupole moment Q (Stone, IAEA, INDC(NDS)-0833, 2021). A site's number counts its element's sites in the structure's order.", "Spin–orbit coupling is left out, which can move the gradients at and beside In. In our tests it moved some heavy elements' by next to nothing, and Bi's in Bi₂Se₃ by over half.", "Our tests had no ²H. Where water or a CH₃, NH₃ or NH₄ group turns, a measured coupling is an average, and can be far smaller.", "The remaining notes are on the crystal's structure and ground state.", "The gap in r²SCAN is typically 20 to 30% too narrow, by our tests."], "structure": {"cell": {"a": 4.824, "b": 8.247, "c": 7.757, "beta": 103.22}, "sites": [["Li", "2a", 0.1265, 0, 0.0936], ["Li", "2a", 0.3574, 0.7315, 0.4129], ["In", "2a", 0.2456, 0.3661, 0.2537], ["H", "2a", 0.2822, 0.348, 0.7624], ["P", "2a", 0.1133, 0.0165, 0.4759], ["P", "2a", 0.3906, 0.7111, 0.0189], ["O", "2a", 0.0102, 0.4339, 0.702], ["O", "2a", 0.113, 0.5469, 0.4152], ["O", "2a", 0.1645, 0.8307, 0.9239], ["O", "2a", 0.2504, 0.1787, 0.4438], ["O", "2a", 0.2562, 0.5518, 0.0574], ["O", "2a", 0.3401, 0.9014, 0.5833], ["O", "2a", 0.3799, 0.1852, 0.0856], ["O", "2a", 0.4789, 0.2899, 0.7951]], "relaxed_in": "r²SCAN", "starting_structure": "a calculated one from the Materials Project"}, "values": {"sites": {"Li1": {"Vzz_1e21_V_per_m2": -0.147, "asymmetry": 0.45, "isotope": "7Li", "quadrupole_coupling_size_MHz": 0.142, "highest_NQR_line_MHz": 0.073}, "Li2": {"Vzz_1e21_V_per_m2": -0.096, "asymmetry": 0.31, "isotope": "7Li", "quadrupole_coupling_size_MHz": 0.093, "highest_NQR_line_MHz": 0.047}, "In": {"Vzz_1e21_V_per_m2": 4.57, "asymmetry": 0.78, "Vzz_axis": "at 49° to its shortest bond (to O)", "isotope": "115In", "quadrupole_coupling_size_MHz": 85.3, "highest_NQR_line_MHz": 13.5}, "H": {"Vzz_1e21_V_per_m2": 1.73, "asymmetry": 0.17, "isotope": "2H", "quadrupole_coupling_size_MHz": 0.119, "highest_NQR_line_MHz": 0.094}, "P1": {"Vzz_1e21_V_per_m2": -1.04, "asymmetry": 0.64}, "P2": {"Vzz_1e21_V_per_m2": 2.37, "asymmetry": 0.36}, "O1": {"Vzz_1e21_V_per_m2": 8.85, "asymmetry": 0.24, "isotope": "17O", "quadrupole_coupling_size_MHz": 5.48, "highest_NQR_line_MHz": 1.62}, "O2": {"Vzz_1e21_V_per_m2": 9.45, "asymmetry": 0.57, "isotope": "17O", "quadrupole_coupling_size_MHz": 5.85, "highest_NQR_line_MHz": 1.66}, "O3": {"Vzz_1e21_V_per_m2": 10.4, "asymmetry": 0.31, "isotope": "17O", "quadrupole_coupling_size_MHz": 6.43, "highest_NQR_line_MHz": 1.89}, "O4": {"Vzz_1e21_V_per_m2": 10.4, "asymmetry": 0.32, "isotope": "17O", "quadrupole_coupling_size_MHz": 6.42, "highest_NQR_line_MHz": 1.89}, "O5": {"Vzz_1e21_V_per_m2": 10.4, "asymmetry": 0.22, "isotope": "17O", "quadrupole_coupling_size_MHz": 6.42, "highest_NQR_line_MHz": 1.91}, "O6": {"Vzz_1e21_V_per_m2": 10.5, "asymmetry": 0.26, "isotope": "17O", "quadrupole_coupling_size_MHz": 6.52, "highest_NQR_line_MHz": 1.93}, "O7": {"Vzz_1e21_V_per_m2": 9.27, "asymmetry": 0.47, "isotope": "17O", "quadrupole_coupling_size_MHz": 5.74, "highest_NQR_line_MHz": 1.65}, "O8": {"Vzz_1e21_V_per_m2": 11.5, "asymmetry": 0.68, "isotope": "17O", "quadrupole_coupling_size_MHz": 7.14, "highest_NQR_line_MHz": 1.99}}}, "ground_state": {"method": "r²SCAN", "program": "dft", "energy_above_hull_meV_per_atom": 0, "magnetic_order": "none"}, "notes_on_the_results": {"notes": ["By Löwdin's projections, In's p orbital along the axis of Vzz holds 0.35 electrons, and the two across it 0.39 each on average. These counts move charge from anions to cations, so they compare only between sites with like neighbours, and to about 0.03 electron. In our tests an imbalance of under 0.2 electron followed the gradient poorly."]}, "run_times": {"this_property": ["r²SCAN single point with electric field gradients (28 atoms, 144 k-points): 8 s on 16 vCPUs (AMD EPYC).", "r²SCAN single point (28 atoms, 144 k-points): 40 s on 16 vCPUs (Intel Xeon).", "Together these used 13 vCPU-minutes."]}}